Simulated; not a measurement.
{"series": "Ions by the loss of F from CF3X, in the gas", "what_changes": "the ligand X", "about": "These values are gathered from the members' own records, and the series may have further members that aren't given here. A pair of members is compared in the methods that have both. The methods disagree on it if two put it in opposite orders, each by more than any stated margin, and it's otherwise too close to tell if one is within that margin. Signs are counted likewise. A percentage is null where the mean size is within the margin. Agreement between methods doesn't show that they're right.", "quantities": [{"quantity": "the threshold at 0 K of dissociative attachment, with the electron on what is lost, in eV", "methods_and_checks": ["A threshold is the least energy that an electron has to bring for the parts at rest, with no barrier or resonance calculated, and a negative one means that the step gives out energy. Single points in PySCF, in a triple-zeta basis with diffuse functions (quadruple zeta for CCSD(T)), on ωB97X-D3(BJ) structures, with a shared spin–orbit shift and, unless the value is vertical, zero-point energy. A member may never have been made. Each ion has the lowest form that any start reached. Other isomers weren't searched for, and may lie lower. Thresholds of attachment aren't checked against measurements."], "members": [{"member": "e⁻ + CHF3 → CHF2 + F⁻ (X = H)", "ωB97M-V": 2.11, "PBE0-D3(BJ)": 2.06, "r²SCAN-D4": 1.99, "B2GP-PLYP-D3(BJ)": 1.96, "CCSD(T)": 2.08}, {"member": "e⁻ + CF4 → CF3 + F⁻ (X = F)", "ωB97M-V": 2.26, "PBE0-D3(BJ)": 2.18, "r²SCAN-D4": 2.11, "B2GP-PLYP-D3(BJ)": 2.07, "CCSD(T)": 2.22}, {"member": "e⁻ + CF3Cl → CF2Cl + F⁻ (X = Cl)", "ωB97M-V": 1.96, "PBE0-D3(BJ)": 1.87, "r²SCAN-D4": 1.8, "B2GP-PLYP-D3(BJ)": 1.77, "CCSD(T)": 1.91}, {"member": "e⁻ + CF3Br → CF2Br + F⁻ (X = Br)", "ωB97M-V": 1.91, "PBE0-D3(BJ)": 1.83, "r²SCAN-D4": 1.77, "B2GP-PLYP-D3(BJ)": 1.73, "CCSD(T)": 1.86}, {"member": "e⁻ + CF3I → CF2I + F⁻ (X = I)", "ωB97M-V": 1.84, "PBE0-D3(BJ)": 1.76, "r²SCAN-D4": 1.69, "B2GP-PLYP-D3(BJ)": 1.66, "CCSD(T)": 1.78}], "agreement": {"margin": 0.05, "all methods": {"on_each_member's_sign": {"agree": 5, "disagree": 0}, "on_each_pair's_order": {"agree": 9, "disagree": 0, "too_close_to_tell": 1}}, "PBE0-D3(BJ) against ωB97M-V": {"on_each_member's_sign": {"agree": 5, "disagree": 0}, "on_each_pair's_order": {"agree": 9, "disagree": 0, "too_close_to_tell": 1}, "mean_difference": -0.076, "mean_absolute_difference_as_percent_of_the_mean_size": 3.8, "mean_absolute_difference_in_changes_between_members_as_percent_of_their_mean_size": 7.7}, "r²SCAN-D4 against ωB97M-V": {"on_each_member's_sign": {"agree": 5, "disagree": 0}, "on_each_pair's_order": {"agree": 9, "disagree": 0, "too_close_to_tell": 1}, "mean_difference": -0.144, "mean_absolute_difference_as_percent_of_the_mean_size": 7.1, "mean_absolute_difference_in_changes_between_members_as_percent_of_their_mean_size": 8.7}, "B2GP-PLYP-D3(BJ) against ωB97M-V": {"on_each_member's_sign": {"agree": 5, "disagree": 0}, "on_each_pair's_order": {"agree": 9, "disagree": 0, "too_close_to_tell": 1}, "mean_difference": -0.178, "mean_absolute_difference_as_percent_of_the_mean_size": 8.8, "mean_absolute_difference_in_changes_between_members_as_percent_of_their_mean_size": 8.7}, "CCSD(T) against ωB97M-V": {"on_each_member's_sign": {"agree": 5, "disagree": 0}, "on_each_pair's_order": {"agree": 9, "disagree": 0, "too_close_to_tell": 1}, "mean_difference": -0.046, "mean_absolute_difference_as_percent_of_the_mean_size": 2.3, "mean_absolute_difference_in_changes_between_members_as_percent_of_their_mean_size": 6.7}}}, {"quantity": "the threshold at 0 K of dissociative ionisation, in eV", "methods_and_checks": ["A threshold is the least energy that an electron has to bring for the parts at rest, with no barrier or resonance calculated, and a negative one means that the step gives out energy. Single points in PySCF, in a triple-zeta basis with diffuse functions (quadruple zeta for CCSD(T)), on ωB97X-D3(BJ) structures, with a shared spin–orbit shift and, unless the value is vertical, zero-point energy. A member may never have been made. Each ion has the lowest form that any start reached. Other isomers weren't searched for, and may lie lower. The check that follows covers only the members that are marked as within it. On 16 measured thresholds of dissociative ionisation (of halomethanes, three hydrides and three carbonyls), ωB97M-V is off by a mean of 0.25 eV (2.1%), which passes the limit of 3% that was set beforehand, as do its trends."], "members": [{"member": "e⁻ + CHF3 → CHF2⁺ + F + 2 e⁻ (X = H)", "note": "It's within the check.", "ωB97M-V": 14.04, "PBE0-D3(BJ)": 14.07, "r²SCAN-D4": 14.1, "B2GP-PLYP-D3(BJ)": 14.02, "CCSD(T)": 14.1}, {"member": "e⁻ + CF4 → CF3⁺ + F + 2 e⁻ (X = F)", "note": "It's within the check.", "ωB97M-V": 14.51, "PBE0-D3(BJ)": 14.48, "r²SCAN-D4": 14.51, "B2GP-PLYP-D3(BJ)": 14.5, "CCSD(T)": 14.6}, {"member": "e⁻ + CF3Cl → CF2Cl⁺ + F + 2 e⁻ (X = Cl)", "note": "It's within the check.", "ωB97M-V": 13.67, "PBE0-D3(BJ)": 13.63, "r²SCAN-D4": 13.65, "B2GP-PLYP-D3(BJ)": 13.63, "CCSD(T)": 13.75}, {"member": "e⁻ + CF3Br → CF2Br⁺ + F + 2 e⁻ (X = Br)", "note": "It's within the check.", "ωB97M-V": 13.51, "PBE0-D3(BJ)": 13.45, "r²SCAN-D4": 13.48, "B2GP-PLYP-D3(BJ)": 13.44, "CCSD(T)": 13.56}, {"member": "e⁻ + CF3I → CF2I⁺ + F + 2 e⁻ (X = I)", "note": "It's within the check.", "ωB97M-V": 13.19, "PBE0-D3(BJ)": 13.13, "r²SCAN-D4": 13.15, "B2GP-PLYP-D3(BJ)": 13.09, "CCSD(T)": 13.19}], "agreement": {"margin": 0.05, "all methods": {"on_each_member's_sign": {"agree": 5, "disagree": 0}, "on_each_pair's_order": {"agree": 10, "disagree": 0}}, "PBE0-D3(BJ) against ωB97M-V": {"on_each_member's_sign": {"agree": 5, "disagree": 0}, "on_each_pair's_order": {"agree": 10, "disagree": 0}, "mean_difference": -0.032, "mean_absolute_difference_as_percent_of_the_mean_size": 0.3, "mean_absolute_difference_in_changes_between_members_as_percent_of_their_mean_size": 6.6}, "r²SCAN-D4 against ωB97M-V": {"on_each_member's_sign": {"agree": 5, "disagree": 0}, "on_each_pair's_order": {"agree": 10, "disagree": 0}, "mean_difference": -0.006, "mean_absolute_difference_as_percent_of_the_mean_size": 0.2, "mean_absolute_difference_in_changes_between_members_as_percent_of_their_mean_size": 7.3}, "B2GP-PLYP-D3(BJ) against ωB97M-V": {"on_each_member's_sign": {"agree": 5, "disagree": 0}, "on_each_pair's_order": {"agree": 10, "disagree": 0}, "mean_difference": -0.048, "mean_absolute_difference_as_percent_of_the_mean_size": 0.3, "mean_absolute_difference_in_changes_between_members_as_percent_of_their_mean_size": 7.3}, "CCSD(T) against ωB97M-V": {"on_each_member's_sign": {"agree": 5, "disagree": 0}, "on_each_pair's_order": {"agree": 10, "disagree": 0}, "mean_difference": 0.056, "mean_absolute_difference_as_percent_of_the_mean_size": 0.4, "mean_absolute_difference_in_changes_between_members_as_percent_of_their_mean_size": 6.6}}}, {"quantity": "the threshold at 0 K of dissociative attachment, with the electron on what remains, in eV", "methods_and_checks": ["A threshold is the least energy that an electron has to bring for the parts at rest, with no barrier or resonance calculated, and a negative one means that the step gives out energy. Single points in PySCF, in a triple-zeta basis with diffuse functions (quadruple zeta for CCSD(T)), on ωB97X-D3(BJ) structures, with a shared spin–orbit shift and, unless the value is vertical, zero-point energy. A member may never have been made. Each ion has the lowest form that any start reached. Other isomers weren't searched for, and may lie lower. Thresholds of attachment aren't checked against measurements."], "members": [{"member": "e⁻ + CHF3 → CHF2⁻ + F (X = H)", "ωB97M-V": 4.69, "PBE0-D3(BJ)": 4.81, "r²SCAN-D4": 4.8, "B2GP-PLYP-D3(BJ)": 4.72, "CCSD(T)": 4.72}, {"member": "e⁻ + CF4 → CF3⁻ + F (X = F)", "ωB97M-V": 3.76, "PBE0-D3(BJ)": 3.9, "r²SCAN-D4": 3.89, "B2GP-PLYP-D3(BJ)": 3.77, "CCSD(T)": 3.8}, {"member": "e⁻ + CF3Cl → CF2Cl⁻ + F (X = Cl)", "ωB97M-V": 3.21, "PBE0-D3(BJ)": 3.29, "r²SCAN-D4": 3.21, "B2GP-PLYP-D3(BJ)": 3.18, "CCSD(T)": 3.21}, {"member": "e⁻ + CF3Br → CF2Br⁻ + F (X = Br)", "ωB97M-V": 2.92, "PBE0-D3(BJ)": 3.0, "r²SCAN-D4": 2.93, "B2GP-PLYP-D3(BJ)": 2.89, "CCSD(T)": 2.9}, {"member": "e⁻ + CF3I → CF2I⁻ + F (X = I)", "ωB97M-V": 2.62, "PBE0-D3(BJ)": 2.72, "r²SCAN-D4": 2.67, "B2GP-PLYP-D3(BJ)": 2.64, "CCSD(T)": 2.63}], "agreement": {"margin": 0.05, "all methods": {"on_each_member's_sign": {"agree": 5, "disagree": 0}, "on_each_pair's_order": {"agree": 10, "disagree": 0}}, "PBE0-D3(BJ) against ωB97M-V": {"on_each_member's_sign": {"agree": 5, "disagree": 0}, "on_each_pair's_order": {"agree": 10, "disagree": 0}, "mean_difference": 0.104, "mean_absolute_difference_as_percent_of_the_mean_size": 3.0, "mean_absolute_difference_in_changes_between_members_as_percent_of_their_mean_size": 3.2}, "r²SCAN-D4 against ωB97M-V": {"on_each_member's_sign": {"agree": 5, "disagree": 0}, "on_each_pair's_order": {"agree": 10, "disagree": 0}, "mean_difference": 0.06, "mean_absolute_difference_as_percent_of_the_mean_size": 1.7, "mean_absolute_difference_in_changes_between_members_as_percent_of_their_mean_size": 7.2}, "B2GP-PLYP-D3(BJ) against ωB97M-V": {"on_each_member's_sign": {"agree": 5, "disagree": 0}, "on_each_pair's_order": {"agree": 10, "disagree": 0}, "mean_difference": 0.0, "mean_absolute_difference_as_percent_of_the_mean_size": 0.7, "mean_absolute_difference_in_changes_between_members_as_percent_of_their_mean_size": 3.4}, "CCSD(T) against ωB97M-V": {"on_each_member's_sign": {"agree": 5, "disagree": 0}, "on_each_pair's_order": {"agree": 10, "disagree": 0}, "mean_difference": 0.012, "mean_absolute_difference_as_percent_of_the_mean_size": 0.6, "mean_absolute_difference_in_changes_between_members_as_percent_of_their_mean_size": 3.0}}}]}